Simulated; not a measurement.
{"formula": "Sr3Lu4O9", "space_group": "R3", "property": "Pockels effect", "method": {"name": "r²SCAN perturbation theory for χ⁽²⁾, the Raman tensors, the Born charges and the vibrations at Γ, in a clamped cell at 0 K and at low optical frequency", "program": "The DFT code, with our own scripts for combining those by Veithen, Gonze and Ghosez's formula", "known_error": "In our tests on ten bulk crystals with gaps over 1.5 eV in r²SCAN, a main entry was typically 16% from the measured one and 0.6 to 1.3 times it, but three or four times off against films of AlN and GaN, and other entries were rougher."}, "notes": ["r is in Voigt's notation, with x along a and z along c. Symmetry gives the entries that aren't listed, and all change sign in the inverted crystal.", "Each largest value is over all polarisations of the light and directions of the field. The field's sense, which isn't given, is the one that makes r positive, and its parts' signs follow that.", "A field E changes the refractive index n by −n³rE/2.", "The remaining notes are on the crystal's structure and ground state.", "The gap in r²SCAN is typically 20 to 30% too narrow, by our tests."], "structure": {"cell": {"a": 5.862, "c": 24.71}, "sites": [["Sr", "3a", 0, 0, 0], ["Sr", "3a", 0, 0, 0.1704], ["Sr", "3a", 0, 0, 0.568], ["Lu", "3a", 0, 0, 0.3047], ["Lu", "3a", 0, 0, 0.4296], ["Lu", "3a", 0, 0, 0.743], ["Lu", "3a", 0, 0, 0.8685], ["O", "9b", 0.0218, 0.6133, 0.0351], ["O", "9b", 0.0821, 0.3449, 0.4775], ["O", "9b", 0.0875, 0.7491, 0.9188]], "relaxed_in": "r²SCAN", "starting_structure": "a guess, made by putting other elements into another crystal's structure, and relaxing or resizing it with learned potentials"}, "values": {"largest_r_pm_per_V": 2.54, "largest_n3r_pm_per_V": 18.9, "largest_n3r_over_the_permittivity_along_the_field_pm_per_V": 0.99, "of_the_largest_r": {"light_polarised": "along c", "field": "along c", "electrons_part_pm_per_V": 0.16, "ions_part_pm_per_V": 2.39, "clamped_permittivity_along_the_field": 20.7, "vibrations_that_give_most": [{"frequency_cm-1": 76, "part_pm_per_V": 1.15, "kinetic_energy": "78% on Sr and 17% on Lu"}, {"frequency_cm-1": 238, "part_pm_per_V": 0.41, "kinetic_energy": "81% on O and 17% on Lu"}, {"frequency_cm-1": 270, "part_pm_per_V": 0.35, "kinetic_energy": "93% on O"}]}, "of_the_largest_n3r_over_the_permittivity": {"light_polarised": "at θ = 79° from z and φ = 54° from x", "field": "at θ = 80° from z and φ = 67° from x", "refractive_index": 1.923, "r_pm_per_V": 1.95, "electrons_part_pm_per_V": 0.57, "ions_part_pm_per_V": 1.38, "clamped_permittivity_along_the_field": 14.0, "vibrations_that_give_most": [{"frequency_cm-1": 326, "part_pm_per_V": 0.64, "kinetic_energy": "92% on O"}]}, "r_pm_per_V": {"r33": -2.54, "r11": 1.83, "r13": -0.57, "r51": -0.26, "r22": 0.17, "r41": 0.08}, "electrons_parts_pm_per_V": {"r33": -0.16, "r11": 0.57, "r13": -0.04, "r51": -0.04, "r22": 0.08, "r41": 0.0}, "ions_parts_pm_per_V": {"r33": -2.39, "r11": 1.25, "r13": -0.53, "r51": -0.22, "r22": 0.09, "r41": 0.08}, "refractive_indices_for_light_polarised": {"across c": 1.922, "along c": 1.951}}, "ground_state": {"method": "r²SCAN", "program": "dft", "energy_above_hull_meV_per_atom": 53, "magnetic_order": "none"}, "notes_on_the_results": {"notes": ["The electrons' response keeps r²SCAN's own gap, which is about 3.8 eV on its k-mesh, though a mesh can miss the band edges. The cell is clamped, as above its acoustic resonances, so the part that a piezoelectric strain adds is left out.", "The product n³r is largest for about the same light and field as r."]}, "run_times": {"this_property": ["r²SCAN DFPT Raman tensors and χ⁽²⁾ with their ground state (16 atoms, 3×3×3 k-mesh, 4×4×4 k-mesh for the density and further k-points of its own for the field's response): 2.2 min on 16 vCPUs (AMD EPYC).", "r²SCAN DFPT Γ-point phonons, permittivity and Born charges with their ground state (16 atoms, 49 k-points, further k-points of its own for the field's response): 47 s on 16 vCPUs (AMD EPYC).", "Together these used 47 vCPU-minutes."]}}